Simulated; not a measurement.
{"formula": "Ca2MnNi4As3", "space_group": "P-4m2", "property": "magnetic ground state among collinear orders", "method": {"name": "r²SCAN", "program": "dft", "known_error": "On metals of V to Ni other than oxides and halides in our tests, it told rightly whether a magnet has a net moment or is an antiferromagnet in 82 of 96, made strong magnets' net moments 14% too large on average, and gave moments to 13 of 22 that have no magnetic order. Its competing phases and elements may have used any of our builds. Put on one zero, their energies agreed within 0.13 meV per atom in nine of ten, but about one magnetic run in fifty ended in another state."}, "notes": ["The moments are spins alone, and a site's is that within a sphere whose radius is about 0.4 of its atom's shortest bond.", "Plain r²SCAN's moments in the antiferromagnetic metals that we tested were about right where the measured ones are large, but 1 to 2 μB too high where those are about 2 μB or less. Plain r²SCAN also gives moments, small or large, to many metals that have no magnetic order."], "caution": "Some of these results are doubtful; see the notes after them.", "structure": {"cell": {"a": 4.033, "c": 9.805}, "sites": [["Ca", "2g", 0, 0.5, 0.2575], ["Mn", "1a", 0, 0, 0], ["Ni", "1c", 0.5, 0.5, 0.5], ["Ni", "1d", 0, 0, 0.5], ["Ni", "2g", 0, 0.5, 0.8682], ["As", "1b", 0.5, 0.5, 0], ["As", "2g", 0, 0.5, 0.631]], "relaxed_in": "r²SCAN", "starting_structure": "a calculated one from the Alexandria database"}, "values": {"magnetic_order": "antiferromagnetic", "kind_of_order_is_decided_in_this_method": true, "net_moment_μB_per_formula_unit": 0.0, "site_moments_μB": {"Mn": [3.71, -3.71]}, "list_of_orders": [{"order": "the ground state's order (spins opposed in all of the Mn–Mn pairs at 4.00 Å and none at 9.97 Å)", "energy_meV_per_magnetic_atom": -38}, {"order": "spins opposed in 3/4 of the Mn–Mn pairs at 4.00 Å and none at 9.97 Å", "energy_meV_per_magnetic_atom": -16.5}, {"order": "spins opposed in half of the Mn–Mn pairs at 4.00 Å and all at 9.97 Å", "energy_meV_per_magnetic_atom": -16.3}, {"order": "spins opposed in all of the Mn–Mn pairs at 4.00 Å and all at 9.97 Å", "energy_meV_per_magnetic_atom": -15.5}, {"order": "parallel spins", "energy_meV_per_magnetic_atom": 0}]}, "ground_state": {"method": "r²SCAN", "program": "dft", "energy_above_hull_meV_per_atom": 57}, "notes_on_the_results": {"notes": ["By their coarse meshes of k-points, the list's energies can be several meV off.", "Spins are opposed in all of the Mn–Mn pairs at 4.03 Å and in none at 5.70 Å. The spins form alternating (110) layers, 2.9 Å apart.", "This is the lowest state found from seven collinear starts. The list's distances and energies, per Mn, are from rougher runs with fewer k-points, on the structure relaxed from parallel spins. With the two compared states relaxed and with the full k-points, this state lies 55 meV per Mn below parallel spins. The list leaves out further states, from −1.6 up."]}}